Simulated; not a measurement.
{"formula": "BaLaAuSe2S", "space_group": "Cmcm", "property": "lattice thermal conductivity", "of": {"temperature_K": 300}, "method": {"name": "the phonons' Boltzmann equation with three-phonon, four-phonon and isotope scattering, and wave-like tunnelling between branches, on forces from r²SCAN+rVV10", "program": "The DFT code, phono3py 4.13 and FourPhonon 1.3, with our own scripts for the force constants", "known_error": "In our tests near 300 K, some in PBEsol, crystals that were too anharmonic for this method or had imaginary modes came out at 0.3 to 4 times the measured value."}, "notes": ["Se and S are ordered here on sites with like surroundings, over which a real sample may mix them at random. The conductivity is the ordered model's. Scattering by disorder is left out, so the disordered alloy's may be several times lower, above all where it mixes unlike masses.", "Wavevectors q are in the reciprocal axes of the conventional cell. After ≡ comes the shortest equivalent one.", "The values leave out spin–orbit coupling.", "The remaining notes are on the crystal's structure and ground state.", "The gap in r²SCAN+rVV10 is typically 20 to 30% too narrow, by our tests."], "caution": "Some of these results are doubtful; see the notes after them.", "values": {"conductivity_W_per_m_K": null}, "structure": {"cell": {"a": 4.298, "b": 13.997, "c": 10.786}, "sites": [["Ba", "4c", 0, 0.2602, 0.25], ["La", "4a", 0, 0, 0], ["Au", "4c", 0, 0.53, 0.25], ["Se", "8f", 0, 0.3543, 0.5596], ["S", "4c", 0, 0.9251, 0.25]], "relaxed_in": "r²SCAN+rVV10", "starting_structure": "a calculated one from the Open Quantum Materials Database"}, "ground_state": {"method": "r²SCAN+rVV10", "program": "dft", "energy_above_hull_meV_per_atom": 16, "magnetic_order": "none"}, "notes_on_the_results": {"notes": ["The conductivity isn't settled, since at 300 K the calculated widths of its phonons are on average 27.0% of their frequencies, counting none as over 100%, and we trust this perturbation theory only up to 8%. The fitted force constants give no imaginary phonon.", "The solution itself came to 0.36 W/(m K), as a mean over directions. That and the figures below may be far off, and count as no values. In our tests, crystals that were too anharmonic mostly came out at 0.4 to 0.9 times their measured conductivities, but CuI at 4 times. The force constants were fitted to the forces in 118 randomly displaced supercells, with Born charges found by perturbation theory with r²SCAN.", "By direction, the solution came to 0.43 W/(m K) along a, 0.26 along b and 0.38 along c.", "The heat capacity is 1.48 MJ/(m³ K). In displacements as large as classical thermal motion's, the cubic forces are 22% of the harmonic ones. The strongest bonds set that figure, which says little of a loosely held atom. Over all the modes, most of which carry little heat, the phonons' widths are on average 27.0% of their frequencies. Four-phonon collisions make 22% of the scattering of those that carry the heat.", "Half of the heat is carried by phonons below 83 cm⁻¹, and nine tenths below 148, in a spectrum that reaches 263. Half is carried by free paths of over 1.2 nm, in modes that hold 5.7% of the heat capacity. Half is carried by phonons that are faster than 1.2 km/s, and half by those that live longer than 1.1 ps. These medians follow whichever modes still carry the heat, so more scattering can raise them.", "By frequency, in steps of 20 cm⁻¹ from zero, the shares of the heat are 12, 14, 10, 10, 20, 14, 6, 7 and 3%, with 3% above 180. By branch, counted from the lowest at each wavevector, the first 6 carry 1, 10, 8, 2, 7 and 2%, and the other 30 together 70%.", "These are the 8 modes with the largest shares of the heat on this mesh of 750 wavevectors, each with its number of equivalent wavevectors, its frequency, speed and lifetime, and their joint share: branch 2 at q = (0, 1/5, 0), ×2, 9 cm⁻¹, 1.8 km/s, 42 ps, 3.7%; branch 2 at q = (0, 0, 1/5), ×2, 11 cm⁻¹, 1.9 km/s, 24 ps, 3.2%; branch 5 at q = (0, 0, 1/5), ×2, 23 cm⁻¹, 3.3 km/s, 7.1 ps, 2.9%; branch 2 at q = (1/15, 0, 0), ×2, 12 cm⁻¹, 2.2 km/s, 18 ps, 2.6%; branch 5 at q = (0, 1/5, 1/5), ×4, 27 cm⁻¹, 3.1 km/s, 1.8 ps, 1.0%; branch 3 at q = (1/15, 3/5, 0), ×4, 26 cm⁻¹, 1.4 km/s, 9.3 ps, 0.8%; branch 3 at q = (0, 2/5, 1/5), ×4, 20 cm⁻¹, 1.6 km/s, 6.4 ps, 0.7%; branch 3 at q = (1/15, 2/5, 0), ×4, 20 cm⁻¹, 1.7 km/s, 5.1 ps, 0.6%. The modes nearest Γ also stand for the longer waves that the mesh misses, so their shares, and those of the lowest frequencies, depend on the mesh. The four-phonon rates are sampled at random, so the lifetime and share of a mode that is scattered mostly that way can be far off.", "It would be 47% higher without four-phonon scattering, the same with one isotope of each element, and 1% lower by relaxation times, which treat every collision as resisting the flow. The rise without four-phonon scattering is more than those collisions' share suggests, partly since it rests on modes with little other scattering, which are sampled coarsely. Tunnelling between modes gives 43% of it, or 0.15 W/(m K), which is left out of the shares of the heat above. Our own correction for the longest sound waves, which phono3py's mesh samples poorly, gives 4% of the conductivity. In grains of 100 nm, whose walls scatter every phonon, it is 0.34 W/(m K), or 94% as much. That includes 0.15 W/(m K) of tunnelling, which was calculated again with the walls' scattering added to the modes' widths. Of the heat in those grains, tunnelling aside, half is carried below 85 cm⁻¹ and nine tenths below 150, and the lowest three branches carry 15%. With tunnelling, the conductivity within such a grain is 0.42 W/(m K) along a, 0.24 along b and 0.37 along c. Tunnelling isn't calculated again for the mean values without four-phonon scattering and with one isotope of each element, but is held at 0.15 W/(m K).", "By the fitted force constants, the lowest optical mode at Γ is 11 cm⁻¹, moving the atoms mostly along a, with 69% of its kinetic energy on Au and 17% on Se; and the lowest mode of the waves that double the cell, at the zone-boundary point q = (1, 0, 0) ≡ (0, 1, 0), is 10 cm⁻¹, moving the atoms mostly along a, with 97% of its kinetic energy on Au. Under 40 cm⁻¹ the fit can be off by tens of cm⁻¹, and can hide a weak instability. A mode can be low because its atoms are heavy, so these shares needn't show which atom is held most loosely.", "At 300 K its phonons are strongly damped. Heat then also shifts their frequencies, which is left out, and can change the value by a third or more.", "In its harmonic spectrum, by frozen waves, a mode at Γ or on the zone's boundary is too soft, beside the calculation's noise, to be sure of its frequency or that it's real."]}, "run_times": {"this_property": ["Drawing of randomly displaced supercells: 1 s on 4 vCPUs (AMD EPYC).", "r²SCAN+rVV10 single point, 122 runs: from 8 s (48 atoms, 4 k-points) to 69 s (60 atoms, 24 k-points) on 16 vCPUs, summing to 41 min.", "r²SCAN DFPT permittivity and Born charges with their ground state (12 atoms, 81 k-points, further k-points of its own for the field's response): 72 s on 16 vCPUs (AMD EPYC).", "phono3py and FourPhonon, phonon Boltzmann transport with three-phonon scattering and randomly sampled four-phonon processes, after a fit of force constants to given forces (12 atoms, 750 three-phonon q-points): 3.6 min on 16 vCPUs (AMD EPYC).", "Together these used 12 vCPU-hours."]}}